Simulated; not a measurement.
{"formula": "Ag4Au3In", "space_group": "Immm", "property": "relaxed structure and formation energy", "method": {"name": "r²SCAN", "program": "dft", "known_error": "On alloys and other crystals with few anions or none in our tests, it missed measured formation enthalpies by 0.05 eV per atom and volumes by 1.5% on average. Its competing phases and elements may have used any of our builds. Put on one zero, their energies agreed within 0.13 meV per atom in nine of ten, but about one magnetic run in fifty ended in another state."}, "notes": ["A learned potential took the relaxation's first steps, and DFT finished it. No distortion of lower symmetry was looked for, except any that an order of spins or orbitals brings, so the crystal may be unstable against one.", "The values with spin–orbit coupling rest on a further run, with no atom moved. All the others leave it out.", "The hull is built from a list of measured and predicted phases of these elements, in the same method. Most of those were relaxed by a learned potential and then loosely by DFT, which in a few left the potential's cell as it was.", "In our tests the cohesive energies of 22 transition metals missed by 0.4 eV per atom on average, and a compound carries its elements' errors in proportion.", "The states at the Fermi level are averaged over about 0.1 eV.", "A label such as Ag1 counts that element's sites, in the structure's order.", "The formation energy is relative to fcc Ag, fcc Au and tetragonal In.", "Our list of phases has no other structure of this formula, so none was compared."], "caution": "Some of these results are doubtful; see the notes after them.", "structure": {"cell": {"a": 4.079, "b": 4.196, "c": 16.691}, "sites": [["Ag", "4i", 0, 0, 0.2487], ["Ag", "4j", 0.5, 0, 0.1283], ["Au", "2a", 0, 0, 0], ["Au", "4j", 0.5, 0, 0.3728], ["In", "2c", 0.5, 0.5, 0]], "relaxed_in": "r²SCAN", "before_relaxation": {"source": "a calculated one from the Alexandria database", "space_group": "Immm", "cell": {"a": 4.91, "b": 4.929, "c": 12.275}, "sites": [["Ag", "4i", 0, 0, 0.2486], ["Ag", "4j", 0.5, 0, 0.1264], ["Au", "2a", 0, 0, 0], ["Au", "4j", 0.5, 0, 0.3734], ["In", "2c", 0.5, 0.5, 0]]}}, "values": {"formation_energy_eV_per_atom": -0.105, "energy_above_hull_meV_per_atom": 14, "cohesive_energy_eV_per_atom": 3.12, "band_gap_eV": 0.0, "states_at_fermi_level_per_eV_per_atom": 0.24, "unenhanced_sommerfeld_coefficient_mJ_per_K2_per_mol_of_atoms": 0.57, "density_g_per_cm3": 13.22, "volume_Å3_per_atom": 17.86, "magnetic_order": "none", "formation_energy_with_spin_orbit_eV_per_atom": -0.104, "band_gap_with_spin_orbit_eV": 0.0, "states_at_fermi_level_with_spin_orbit_per_eV_per_atom": 0.25, "dimensions_of_bonding": 3, "is_polar": false, "nearest_neighbours_Å": {"Ag–Ag": 2.86, "Ag–Au": 2.91, "Au–In": 2.93}, "neighbours": {"Ag1": "8 Ag (2 at 2.86, 4 at 2.93 and 2 at 2.94 Å) and 4 Au (2 at 2.91 and 2 at 2.92 Å) [cuboctahedron]", "Ag2": "4 Ag (2 at 2.86 and 2 at 2.94 Å), 6 Au (4 at 2.93 and 2 at 2.96 Å) and 2 In at 3.00 Å [cuboctahedron]", "Au1": "4 In at 2.93 Å, 4 Ag at 2.96 Å and 4 Au at 2.99 Å [cuboctahedron]", "Au2": "8 Ag (2 at 2.91, 2 at 2.92 and 4 at 2.93 Å), 2 In at 2.94 Å and 2 Au at 2.99 Å [cuboctahedron]", "In": "8 Au (4 at 2.93 and 4 at 2.94 Å) and 4 Ag at 3.00 Å [cuboctahedron]"}, "lowest_mixture_of_other_formulas": [{"formula": "Ag3Au", "space_group": "Pm-3m", "share_of_atoms": 0.4, "formation_energy_eV_per_atom": -0.059, "structure_is_from": "the Materials Project"}, {"formula": "Ag4Au3", "space_group": "Immm", "share_of_atoms": 0.35, "formation_energy_eV_per_atom": -0.074, "structure_is_from": "Alexandria"}, {"formula": "AuIn", "space_group": "Cmcm", "share_of_atoms": 0.25, "formation_energy_eV_per_atom": -0.28, "structure_is_from": "our own calculations"}], "energy_above_that_mixture_meV_per_atom": 14}, "notes_on_the_results": {"notes": ["The crystal's relaxation moved far from the starting structure.", "No lower state came from starting with parallel spins."]}, "run_times": {"relaxation_and_ground_state": ["The learned potential PET-MAD, first guess at the structure, which DFT may not use (8 atoms): 9 s on 4 vCPUs (Intel Xeon).", "r²SCAN single point, 5 runs (8 atoms): from 10 s (243 k-points, light settings) to 22 s (576 k-points) on 4 vCPUs (AMD EPYC), summing to 77 s.", "r²SCAN relaxation, 3 runs (8 atoms): from 7 s (243 k-points, 2 steps) to 23 s (243 k-points, 16 steps) on 16 vCPUs (AMD EPYC), summing to 42 s.", "r²SCAN single point with band energies (8 atoms, 320 k-points, bands at 282 k-points): 16 s on 16 vCPUs (AMD EPYC).", "r²SCAN single point with density of states (8 atoms, 147 k-points, 1,176-point k-mesh for the density of states): 23 s on 4 vCPUs (AMD EPYC).", "r²SCAN+SOC single point with density of states (8 atoms, 147 k-points, 1,176-point k-mesh for the density of states): 20 s on 16 vCPUs (AMD EPYC).", "Together these used 28 vCPU-minutes."]}}